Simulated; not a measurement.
{"formula": "TiCo2Au", "space_group": "P4/mmm", "property": "plasma frequency and Fermi velocity", "method": {"name": "r²SCAN", "program": "The DFT code and BoltzTraP2 26.3.1", "known_error": "In our tests on 28 metals, its plasma frequencies missed the measured ones by 13% in the median and were mostly too high, most of all in the magnets Fe and FeSn, at 1.7 and 2.6 times the measured."}, "notes": ["BoltzTraP2 interpolated the bands from 343 irreducible k-points. The sums over the Fermi surface are at 300 K, without spin–orbit coupling. The plasma frequency is Drude's, unscreened. All electrons are taken to have one mean free path λ, which isn't calculated. Correlations that make electrons heavier are left out.", "These are the figures of the magnetic order that is given, and can change much with that order.", "The remaining notes are on the crystal's structure and ground state.", "r²SCAN puts the magnetic metals Cr, Fe and Co too low in energy beside many of their compounds, so one that has been made can seem unstable, most of all where that element is among its competing phases.", "r²SCAN can give a metal moments that are too large, or that the real one lacks, and can choose the wrong order."], "structure": {"cell": {"a": 3.831, "c": 3.589}, "sites": [["Ti", "1a", 0, 0, 0], ["Co", "2e", 0, 0.5, 0.5], ["Au", "1c", 0.5, 0.5, 0]], "relaxed_in": "r²SCAN", "starting_structure": "a calculated one from the Alexandria database"}, "values": {"plasma_frequency_eV": 3.47, "rms_fermi_velocity_1e5_m_per_s": 4.1, "resistivity_times_mean_free_path_1e-16_ohm_m2": 18.9, "lowest_plasma_frequency_eV": 3.24, "highest_plasma_frequency_eV": 3.59, "resistivity_times_mean_free_path_along_best_axis_1e-16_ohm_m2": 17.5, "resistivity_times_mean_free_path_along_worst_axis_1e-16_ohm_m2": 22.5, "spin_polarisation_of_current_percent": -31}, "ground_state": {"method": "r²SCAN", "program": "dft", "energy_above_hull_meV_per_atom": 114, "magnetic_order": "ferrimagnetic"}, "notes_on_the_results": {"notes": ["The plasma frequency is 3.59 eV in the ab plane and 3.24 along c, with a root mean square of 3.47.", "The resistivity times λ is 17.5 × 10⁻¹⁶ Ω m² in the ab plane and 22.5 along c, with a harmonic mean of 18.9.", "The mean plasma frequency is 2.04 eV for the majority spin and 2.81 eV for the minority spin, which add in squares. In these sums the two spins have 0.12 and 0.24 states per eV and atom, with root-mean-square velocities of 4.13 and 4.09 × 10⁵ m/s. With one relaxation time, the current's spin polarisation is 31%, in favour of the minority spin."]}, "run_times": {"this_property": ["r²SCAN single point with band energies (4 atoms, 3,744 k-points, bands at 140 k-points, spin-polarised): 25 s on 4 vCPUs (Intel Xeon).", "r²SCAN single point with band energies, 2 runs (4 atoms, 3,744 k-points, spin-polarised): 12 s (bands at 320 k-points) and 13 s (bands at 343 k-points) on 16 vCPUs (AMD EPYC).", "BoltzTraP2, band interpolation and Boltzmann transport, 2 runs (4 atoms, 10 bands): 14 s (140 irreducible k-points) and 18 s (343 irreducible k-points) on 4 vCPUs (AMD EPYC).", "Together these used 10 vCPU-minutes."]}}